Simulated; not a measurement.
{"formula": "Ti8ON7", "space_group": "Fm-3m", "property": "surface energy and work function", "of": {"face": "(3 1 1)", "terminations": ["Ti (out of 3 Ti), with Ti at 0.11 Å beneath it as cut", "2 Ti (out of 3 Ti), with 4 N at 0.62 Å beneath it as cut"]}, "method": {"name": "r²SCAN on a slab", "program": "dft", "known_error": "In our r²SCAN tests, work functions were 0.2 eV too low on average and up to 0.7 (37 faces of 16 crystals), and five elements' mean surface energies within 21% of measurement; compounds' are untested."}, "notes": ["The surface stress is rough: in our test on one face of a metal, it went from 0.8 to 1.9 N/m with the mesh and the thickness.", "The cut shares one plane's atoms unevenly between the two sides, and a face that ends in a whole plane can have very different values.", "The cut breaks 28.5 Ti–N (2.03 to 2.12 Å) and 5.0 Ti–O (2.22 Å) bonds per nm², for the two new faces together.", "The slab's two sides differ, so its energy and stress are their means, and any pair of numbers is in the order of the terminations.", "The slab is bare and stoichiometric. A learned potential (PET-OMat) chose its cut and starting positions, from which r²SCAN relaxed it, with its middle held. A reconstruction may have been missed, and no other thickness was tried."], "structure": {"cell": {"a": 8.483}, "sites": [["Ti", "8c", 0.25, 0.25, 0.25], ["Ti", "24e", 0.2612, 0, 0], ["O", "4a", 0, 0, 0], ["N", "4b", 0.5, 0.5, 0.5], ["N", "24d", 0, 0.25, 0.25]], "relaxed_in": "r²SCAN", "starting_structure": "an ordered model of a disordered alloy, made by putting other elements into a structure from the Materials Project or the Crystallography Open Database and relaxing it with the learned potential PET-OMat", "slab": {"atoms": 64, "thickness_A": 10.2, "surface_cell": {"a": 6.0, "b": 10.39, "gamma": 106.8}}}, "values": {"mean_surface_energy_J_per_m2": 2.6, "work_function_eV": [3.02, 2.87], "mean_tensile_surface_stress_averaged_over_directions_N_per_m": 1.3, "outer_atoms_move_out_from_slab_middle_A": [{"Ti": -0.3}, {"Ti": -0.21}]}, "ground_state": {"method": "r²SCAN", "program": "dft", "energy_above_hull_meV_per_atom": 2, "magnetic_order": "none"}, "notes_on_the_results": {"notes": ["Another cut of this face gives 2.57 J/m², as the mean of its two sides.", "Another cut of this face gives 2.46 J/m², as the mean of its two sides."]}, "run_times": {"this_property": ["The learned potential PET-OMat, first guess at the structure, which DFT may not use (16 atoms): 12 s on 4 vCPUs (AMD EPYC).", "The learned potential PET-OMat, screening and relaxations of candidate slabs, 4 runs: from 40 s (at most 112 atoms, 1 face) to 97 s (at most 200 atoms, 1 face) on 16 vCPUs (AMD EPYC), summing to 4.6 min.", "r²SCAN relaxation in a fixed cell, 5 runs (cell with vacuum): from 19 s (48 atoms, 49 k-points, 5 steps) to 2.8 min (64 atoms, 28 k-points, 6 steps) on 16 vCPUs (AMD EPYC), summing to 9.3 min.", "r²SCAN single point, 6 runs: from 25 s (48 atoms, 100 k-points, cell with vacuum) to 2.8 min (64 atoms, 60 k-points, cell with vacuum) on 16 vCPUs (AMD EPYC), summing to 11 min.", "r²SCAN single point, 2 runs (16 atoms): 71 s (1,400 k-points) and 3.3 min (1,600 k-points) on 4 vCPUs.", "Together these used 7.0 vCPU-hours.", "These runs were for 5 cuts of its faces together."]}}